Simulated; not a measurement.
{"formula": "Pd2Au2Zn7", "space_group": "C2/m", "property": "Mössbauer parameters", "of": {"nucleus": "197Au"}, "method": {"name": "r²SCAN", "program": "dft", "known_error": "Those of linear gold(I) were 11 to 38% too small, and those of square-planar gold(III) up to 1.9 mm/s off, most of all where the measured one is near zero."}, "notes": ["Spin–orbit coupling is left out, which can move the gradients at and beside Au. In our tests it moved some heavy elements' by next to nothing, and Bi's in Bi₂Se₃ by over half.", "The line was fitted to shifts from −1.47 to +2.45 mm/s, so one outside that range may be further off."], "structure": {"cell": {"a": 9.273, "b": 7.851, "c": 4.753, "beta": 98.86}, "sites": [["Pd", "4i", 0.2516, 0, 0.2966], ["Au", "4g", 0, 0.1914, 0], ["Zn", "2c", 0, 0, 0.5], ["Zn", "4i", 0.473, 0, 0.7379], ["Zn", "8j", 0.2386, 0.1723, 0.7564]], "relaxed_in": "r²SCAN", "starting_structure": "a calculated one from the Alexandria database"}, "values": {"sites": {"Au": {"isomer_shift_mm_per_s": null, "quadrupole_splitting_mm_per_s": 1.62, "Vzz_1e21_V_per_m2": 13.9, "asymmetry": 0.78, "Vzz_axis": "at 46° to its shortest bond (to Zn)"}}}, "ground_state": {"method": "r²SCAN", "program": "dft", "energy_above_hull_meV_per_atom": 94, "magnetic_order": "none"}, "notes_on_the_results": {"notes": ["The parameters are for atoms at rest. Velocities are for the γ ray of 77.3 keV. The splitting has the sign of eQVzz, for the ground level's tabulated quadrupole moment Q of +547 mb (Stone, IAEA, INDC(NDS)-0833, 2021).", "At Au the isomer shift comes out as +2.82 mm/s.", "By Löwdin's projections in the DFT code, Au's d orbitals hold 9.78 electrons, and dxy + dx²−y² − (dxz + dyz)/2 − dz² is −0.02, with z along the axis of Vzz. These counts move charge from anions to cations, so they compare only between sites with like neighbours, and to about 0.03 electron. A positive imbalance makes Vzz more positive, but uneven p orbitals, which aren't counted, often outweigh it.", "The isomer shift is against a source in Pt, from the density at the nucleus by a straight line that is fitted to the measured shifts of 12 sites. It misses those by nearly a fifth of their range, so the shift isn't given as a value."]}, "run_times": {"this_property": ["r²SCAN single point with electric field gradients (11 atoms, 1,176 k-points): 97 s on 4 vCPUs (Intel Xeon).", "r²SCAN single point with electric field gradients on a coarser k-mesh as a check (11 atoms, 512 k-points): 2.5 min on 4 vCPUs (Intel Xeon).", "r²SCAN single point (11 atoms, 512 k-points): 36 s on 16 vCPUs (Intel Xeon).", "Together these used 26 vCPU-minutes."]}}